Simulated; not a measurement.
{"formula": "Ag2HgSiSe2S2", "space_group": "Fmm2", "property": "point defect", "of": {"defect": "Se vacancy"}, "method": {"name": "DD-RSH-CAM supercell at one k-point, with the atoms held where r²SCAN left them after a search in PBEsol, and corrected for its size", "program": "VASP 6.6.1, with our DFT code for the band gap and the permittivities, and pydefect 0.10.1 for the correction", "known_error": "Seven anion vacancies' levels were 0.2 eV from measured ones on average."}, "notes": ["Charges from +2 to 0 were calculated, in a supercell of 48 atoms whose images lie 10.9 Å apart. There, at one mean-value k-point, away from Γ, VASP relaxed eight defect structures with PBEsol, and then, with r²SCAN, the best at each charge that the defect held. A relaxation stops, often at its first step in the second functional, once it is predicted to gain under 4 meV more in the first or 8 meV in the second, and that gain is counted. One that runs out of steps may have up to 50 meV left. The size correction (after Kumagai and Oba) uses a static permittivity taken as 10.2 to 18.2 by axis. In our DFT code's perturbation theory with r²SCAN a polar vibration is too near zero in frequency to fix the permittivity, and that vibration is taken as real and very soft.", "VASP then ran DD-RSH-CAM on three of the defect's structures and on the perfect cell, with the atoms held. Those are the states that were stable in r²SCAN or might become so, and the hybrid hasn't tested any other charge. The valence-band top is the perfect cell's highest level, moved by r²SCAN's step from its k-point to the true top, and the gap of 1.4 eV is DD-RSH-CAM's by our DFT code. These values leave out spin–orbit coupling, which hardly changes the ground state's gap. DD-RSH-CAM's share of exact exchange falls from 100% at short range to 13% at long range, which is the inverse of the crystal's electronic permittivity, and is half way between at 0.4 Å.", "Only the nearest neighbours are listed, so longer bonds may be left out.", "The remaining notes are on the crystal's structure and ground state.", "r²SCAN puts Cu's and Ag's filled d levels too high, so such a compound's gap is typically 0.6 to 1.1 eV too narrow, and can close."], "caution": "Some of these results are doubtful; see the notes after them.", "values": {"host_band_gap_eV": 1.36, "stable_charges": [2, 0], "further_charges_may_be_stable": true, "transition_levels": [{"charges": "+2/0", "above_valence_band_eV": 0.63, "below_conduction_band_eV": 0.72}]}, "structure": {"cell": {"a": 8.013, "b": 8.198, "c": 11.757}, "sites": [["Ag", "8b", 0.25, 0.25, 0], ["Hg", "4a", 0, 0, 0.2456], ["Si", "4a", 0, 0, 0.7285], ["Se", "8c", 0, 0.2166, 0.8525], ["S", "8d", 0.2166, 0, 0.6229]], "relaxed_in": "r²SCAN", "starting_structure": "a calculated one from the Open Quantum Materials Database"}, "ground_state": {"method": "r²SCAN", "program": "our DFT code", "energy_above_hull_meV_per_atom": 41, "magnetic_order": "none"}, "notes_on_the_results": {"notes": ["As the Fermi level rises through the gap, the defect's charge goes from +2 to 0. (+2/0) lies 0.63 eV above the valence-band top and 0.72 eV below the conduction-band bottom. It takes more than one electron at once (negative U), and there the charge +1 lies at most 0.63 eV higher (as 0 with a free hole). No negative state was found to be stable in the gap.", "Counting from the valence-band top, the study from r²SCAN's energies, in HSE06's gap of 1.1 eV, has (+2/0) at 0.31 eV. That puts (+2/0) 0.75 eV below HSE06's conduction-band bottom.", "At a charge of +2, its nearest Si (at first 2.30 Å away) moves about 0.7 Å outwards, its nearest Hg (at first 2.64 Å away) moves about 0.7 Å outwards, and its 2 nearest Ag (at first 2.66 Å away) move about 0.65 Å outwards. At a charge of 0, one Hg atom nearby moves 1.6 Å towards the site, and then has 1 Si at 2.55 Å and 2 S at 2.89 to 3.10 Å.", "No run was made at a negative charge, since the search stops where PBEsol shows no level of the defect's own for more electrons, so such a state isn't ruled out."]}, "run_times": {"this_property": ["Our DFT code, r²SCAN DFPT permittivity and Born charges with their ground state (8 atoms, 200 k-points, further k-points of its own for the field's response): 72 s on 16 vCPUs (AMD EPYC).", "Our DFT code, RPA@r²SCAN dielectric matrix at one q-point with its ground state (8 atoms, 4 k-points, 805 empty bands, 150 eV screening cutoff): 29 s on 16 vCPUs (AMD EPYC).", "Our DFT code, DD-RSH-CAM single point (8 atoms, 75 k-points): 54 s on 16 vCPUs (AMD EPYC).", "Our DFT code, DD-RSH-CAM's screened stand-in single point with band energies (8 atoms, 75 k-points, bands at 3 k-points): 2.3 min on 16 vCPUs (AMD EPYC).", "Our DFT code, r²SCAN single point (8 atoms, 4×4×4 k-mesh): 10 s on 4 vCPUs (AMD EPYC).", "Our DFT code, HSE06 single point with band energies (8 atoms, 75 k-points, bands at 3 k-points): 77 s on 16 vCPUs (AMD EPYC).", "Our DFT code, r²SCAN single point with band energies (8 atoms, 5×5×5 k-mesh, bands at 4 k-points): 13 s on 4 vCPUs (AMD EPYC).", "Our DFT code, r²SCAN DFPT Γ-point phonons, permittivity and Born charges with their ground state (8 atoms, 200 k-points, further k-points of its own for the field's response): 97 s on 16 vCPUs (AMD EPYC).", "Our DFT code, r²SCAN DFPT Γ-point phonons with their ground state (8 atoms, 864 k-points): 1.8 min on 16 vCPUs (AMD EPYC).", "pydefect, finite-size charge corrections, 10 runs: 2 to 4 s each on 4 vCPUs (AMD EPYC), summing to 25 s.", "Its runs, timed or not, include those on the perfect crystal, and the semilocal search for the defect's structures."]}}